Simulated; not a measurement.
{"formula": "Bi2OS2", "space_group": "P4/nmm", "property": "phonon spectrum", "method": {"name": "harmonic phonons by finite displacements in r²SCAN+rVV10", "program": "The DFT code for the forces and phonopy 4.13 for the interpolation, with our own scripts for the force constants and sums", "known_error": "In our tests of r²SCAN on insulators without moments, the highest optical frequency at Γ, without any longitudinal shift, was typically 1.3% from the measured one (91 crystals) and the entropy at 298 K 1.2% (62), with nine in ten within about 6 and 4%, but one soft polar mode was 30% too low."}, "notes": ["The force constants are from frozen waves at 8 distinct wavevectors, on a superlattice that is at least 11 Å across.", "The LO–TO splitting is from Born charges and ε∞ found by perturbation theory with r²SCAN.", "The optical frequencies at Γ are without the shift of the longitudinal modes.", "The sums over the modes are given whether or not the crystal survives to each temperature, and leave out anharmonicity and thermal expansion.", "An instability between the calculated wavevectors could be missed, as could a weak one to a uniform strain.", "The Debye temperature is that of a Debye spectrum with the same mean frequency, and can lie far from the usual one, which rests on the sound waves.", "Wavevectors q are in the reciprocal axes of the conventional cell.", "The vibrations are calculated without spin–orbit coupling, which can shift them with such heavy atoms.", "The remaining notes are on the crystal's structure and ground state.", "The ground state's two gaps alone don't show whether spin–orbit coupling has inverted the bands.", "Without spin–orbit coupling, the gap in r²SCAN+rVV10 of a compound of Pb, Bi or Po can be far wider than the real one, as it is in PbTe and Bi₂Te₃.", "With spin–orbit coupling a gap in r²SCAN+rVV10 is usually too narrow, unless the bands are inverted, so it needn't be nearer the real one than the gap without."], "caution": "Some of these results are doubtful; see the notes after them.", "values": {"has_imaginary_modes": false, "highest_frequency_cm-1": 513, "optical_frequencies_at_gamma_cm-1": [25, 25, 29, 29, 61, 61, 65, 67, 67, 71, 83, 83, 122, 122, 130, 132, 139, 139, 153, 261, 261, 294, 357, 377, 419, 419, 483], "highest_longitudinal_frequency_at_gamma_cm-1": 513, "frequencies_at_zone_boundary_cm-1": {"Z": [13, 13, 22, 22, 29, 29, 33, 50, 60, 60, 68, 68, 83, 83, 84, 123, 123, 135, 138, 138, 149, 161, 261, 261, 355, 359, 377, 419, 419, 513], "X": [57, 57, 60, 60, 64, 64, 72, 72, 107, 107, 129, 129, 138, 138, 152, 152, 173, 173, 249, 249, 263, 263, 314, 314, 361, 361, 365, 365, 403, 403], "R": [57, 57, 60, 60, 64, 64, 72, 72, 107, 107, 129, 129, 140, 140, 152, 152, 172, 172, 249, 249, 263, 263, 314, 314, 361, 361, 365, 365, 403, 403], "M": [60, 60, 62, 62, 67, 67, 70, 70, 88, 88, 124, 124, 124, 124, 136, 136, 148, 148, 170, 170, 180, 180, 239, 239, 313, 313, 317, 317, 468, 468], "A": [60, 60, 62, 62, 66, 66, 71, 71, 89, 89, 122, 122, 124, 124, 136, 136, 148, 148, 170, 170, 179, 179, 239, 239, 312, 312, 317, 317, 468, 468]}, "dispersion_cm-1": {"(ζ, 0, 0)": {"ζ = 0": [0, 0, 0, 25, 26, 29, 29, 61, 61, 65, 67, 71, 83, 83, 105, 122, 130, 132, 139, 139, 153, 209, 261, 294, 330, 357, 377, 419, 419, 483], "ζ = 1/4*": [31, 44, 47, 51, 53, 56, 58, 79, 92, 94, 102, 118, 119, 137, 139, 147, 156, 167, 175, 188, 212, 236, 294, 298, 309, 360, 395, 402, 408, 432], "ζ = 1/2": [57, 57, 60, 60, 64, 64, 72, 72, 107, 107, 129, 129, 138, 138, 152, 152, 173, 173, 249, 249, 263, 263, 314, 314, 361, 361, 365, 365, 403, 403]}, "(ζ, ζ, 0)": {"ζ = 0": [0, 0, 0, 25, 26, 29, 29, 61, 61, 65, 67, 71, 83, 83, 105, 122, 130, 132, 139, 139, 153, 209, 261, 294, 330, 357, 377, 419, 419, 483], "ζ = 1/4": [50, 50, 53, 54, 57, 63, 87, 87, 101, 102, 111, 117, 122, 122, 130, 140, 145, 156, 163, 174, 242, 249, 251, 303, 311, 357, 361, 382, 433, 451], "ζ = 1/2": [60, 60, 62, 62, 67, 67, 70, 70, 88, 88, 124, 124, 124, 124, 136, 136, 148, 148, 170, 170, 180, 180, 239, 239, 313, 313, 317, 317, 468, 468]}, "(0, 0, ζ)": {"ζ = 0": [0, 0, 0, 25, 25, 29, 29, 61, 61, 67, 67, 71, 75, 83, 83, 122, 122, 132, 139, 139, 153, 158, 261, 261, 357, 357, 377, 419, 419, 513], "ζ = 1/4*": [8, 8, 20, 24, 24, 29, 29, 60, 60, 60, 68, 68, 81, 83, 83, 122, 122, 133, 138, 138, 151, 160, 261, 261, 356, 358, 377, 419, 419, 513], "ζ = 1/2": [13, 13, 22, 22, 29, 29, 33, 50, 60, 60, 68, 68, 83, 83, 84, 123, 123, 135, 138, 138, 149, 161, 261, 261, 355, 359, 377, 419, 419, 513]}}, "density_of_states": {"bin_width_cm-1": 40, "percent_of_modes": [2, 23, 14, 18, 10, 4, 6, 7, 4, 5, 4, 3, 0]}, "mean_frequency_cm-1": 181, "mean_frequency_by_element_cm-1": {"Bi": 86, "O": 358, "S": 188}, "debye_temperature_of_the_mean_frequency_K": 347, "widest_gap_cm-1": 0, "zero_point_energy_meV_per_atom": 33.7, "vibrational_free_energy_meV_per_atom": {"50 K": 33, "100 K": 28, "200 K": 7, "298 K": -25, "600 K": -164, "1000 K": -408}, "vibrational_entropy_J_per_K_mol_atoms": {"50 K": 5.3, "100 K": 13.7, "200 K": 26.4, "298 K": 35.2, "600 K": 51.9, "1000 K": 64.5}, "isochoric_heat_capacity_J_per_K_mol_atoms": {"50 K": 8.7, "100 K": 15.4, "200 K": 21.0, "298 K": 22.9, "600 K": 24.4, "1000 K": 24.7}, "isochoric_specific_heat_at_298_K_J_per_g_K": 0.23, "mean_on_site_force_constant_N_per_m": {"Bi": 120, "O": 127, "S": 77}, "rms_displacement_along_one_axis_at_298_K_Å": null, "rms_displacement_along_one_axis_at_0_K_Å": null, "rms_displacement_by_axis_at_298_K_Å": null}, "structure": {"origin_choice": 2, "cell": {"a": 3.948, "c": 13.913}, "sites": [["Bi", "2c", 0.25, 0.25, 0.0898], ["Bi", "2c", 0.25, 0.25, 0.6331], ["O", "2a", 0.75, 0.25, 0], ["S", "2c", 0.25, 0.25, 0.3924], ["S", "2c", 0.25, 0.25, 0.8129]], "relaxed_in": "r²SCAN+rVV10", "starting_structure": "a calculated one from the Materials Project"}, "ground_state": {"method": "r²SCAN+rVV10", "program": "dft", "energy_above_hull_meV_per_atom": 0, "magnetic_order": "none"}, "notes_on_the_results": {"notes": ["No mode is imaginary at the wavevectors that were calculated. Between them the interpolation dips to 20i cm⁻¹ in a few modes, which is probably its own error. Calculated directly at q = (1/8, 0, 0), where it gave 20i, the lowest mode is 18 cm⁻¹.", "The zone's boundary is listed only where a wave doubles the cell. The softest mode there has 89% of its kinetic energy on Bi, and moves the atoms mostly perpendicular to c. Bi moves furthest.", "The spectrum has no gap wider than 6 cm⁻¹.", "The displacements are unsettled and may be far off, and the sums at 50 to 200 K are less sure than the rest, since they rest on the longest waves, which the interpolation makes too soft.", "The dispersion's lines are in the reciprocal axes of the conventional cell, and run from Γ up to the wave that doubles the primitive cell. A point with * is interpolated, which is least sure for the lowest branches, and can make a real mode imaginary. At ζ = 0 the longitudinal modes have their shift for that direction. Here the interpolation may well make the lowest modes too soft."]}, "run_times": {"this_property": ["r²SCAN+rVV10 single point, 2 runs (10 atoms, 128 k-points): 24 to 46 s each on 4 vCPUs (AMD EPYC).", "r²SCAN+rVV10 single point, 47 runs: from 30 s (10 atoms, 128 k-points) to 11 min (80 atoms, 16 k-points) on 16 vCPUs, summing to 1.7 h.", "r²SCAN DFPT permittivity and Born charges with their ground state (10 atoms, 128 k-points, 672-point k-mesh for the field's response in a reduced basis): 7.5 min on 16 vCPUs (AMD EPYC).", "phonopy, phonon spectrum and thermal properties from given force constants (10 atoms): 2 s on 4 vCPUs (AMD EPYC).", "phonopy, phonon density of states from given force constants (10 atoms): 2 s on 4 vCPUs (AMD EPYC).", "phonopy, phonon dispersion from given force constants (10 atoms): 1 s on 4 vCPUs (AMD EPYC).", "Together these used 30 vCPU-hours."]}}